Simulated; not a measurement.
{"material": "amorphous Al₂Zr₂O₇ on monolayer WS₂", "family": "amorphous insulators on monolayer channels", "design": {"channel": "WS2", "host": "Al", "guest": "Zr", "share": 0.5, "nitrogen": 0}, "what": "one periodic stack of amorphous Al₂Zr₂O₇ and monolayer WS₂, with two interfaces", "formula": "Al22W12Zr22H8O81S24", "method": "A stack is periodic, with one perfect trigonal prismatic sheet of 12 formula units between the two faces of a film of the insulator. The film was melted and quenched alone by the learned potential PET-MAD, with every mass set to 25 u, and four hydrogens on each face, which extra anions balance (two H₂O in an oxide). Restraints kept it within 21 Å, the anions apart, and each hydrogen on an anion near its face. That potential, with D3's dispersion, laid the sheet on the film and set the stack's height. Then r²SCAN+rVV10 relaxed its atoms for up to about eight steps at Γ, and r²SCAN at one other k-point lined up the sheet and the film's middle by the potentials at their atoms. The insulator's edges are medians over 6 cells of the glass alone, which PET-MAD quenched and r²SCAN relaxed. They are from PBE0 with 1/ε∞ of exact exchange, in one snapshot of PET-MAD's zero-point and 300 K vibrations. The sheet is cut from the 2H crystal, as r²SCAN+rVV10 relaxes that. Its edges are the free sheet's in HSE06, each moved as spin–orbit coupling moves r²SCAN's. The code is our DFT code, but for the crystal, the spin–orbit shifts and the glass's ε∞, which are VASP's.", "check_against_measurements": {"summary": "This method failed its check, against 20 barriers for holes by photoemission on MoS₂ and WS₂ of one or more layers. A change of insulator was 1.31 eV off (root mean square), where 0.5 was allowed and predicting no change gives 1.28. The values were 1.0 eV off, and the worst, one each of TiO₂ and ZnO, 2.5 eV. Three changes of channel on silica were 0.95 eV off, against 0.57. Six conduction edges by internal photoemission were from 0.4 eV too low to 1.4 eV too high. These figures are from before hydrogen was tethered to the anions in the melt. The channel's gap, which the barrier for electrons subtracts, is unchecked, as are the density, the permittivity and the bonds.", "properties": {}}, "caveats": ["The barriers rest on the dipoles of the film's faces, which the potential and the assumed amount of hydrogen set, and the standard errors leave that out. The potential feels no long-range field, and nothing keeps a film unpolarised. So a stack's barriers are for the film's middle, between faces whose own can differ by 2 eV. An insulator that is grown on a sheet may meet it quite differently, and its screening of the sheet's gap isn't included.", "A stack has a gap if r²SCAN gives it over 0.3 eV at its one k-point. The others are averaged in, and the mean is unsound if they are the majority.", "By our own rule, a cell is partly crystallised if its cations' strongest Bragg peak is over half a perfect crystal's. Glassy ones have 0.15 to 0.4 of it, and some lie between.", "The hybrid's gaps of these glasses can miss those of real films by about 2 eV either way. Silica's is 9.9 eV against a measured 8.9 (Afanas'ev and Stesmans, 2000).", "The quick quench leaves defects in some films, such as molecules of water, or silicon with under four anions."], "against_photoemission": "This very pair wasn't compared. In the check's Al₂O₃ on monolayer WS₂, the barrier for holes is 0.32 eV above one group's measured value. In the check's ZrO₂ on monolayer WS₂, the barrier for holes is 0.57 eV below one group's measured value. This design may miss by another amount.", "this_stack": {"electron_barrier_ev": 2.106, "hole_barrier_ev": 2.135, "r2scan_gap_at_one_k_point_ev": 2.4}, "mean_of_all_stacks": {"electron_barrier_ev": 1.801, "hole_barrier_ev": 2.442, "percent_with_a_gap": 100.0}, "partly_crystallised": false, "strongest_bragg_peak_of_the_cations": 0.191, "closest_pair_across_without_hydrogen": {"atoms": "S–O", "angstrom": 2.83}, "hydrogens_on_no_anion": 0, "oxygens_with_two_or_more_hydrogens": 0, "quench_ps": 14.7, "structure_from_learned_potential": {"lattice_angstrom": [[10.97, 0.0, 0.0], [-5.485, 9.5, 0.0], [0.0, 0.0, 22.968]], "sites_fractional": [["W", 0.1568, 0.6738, 0.0586], ["S", 0.8258, 0.3416, 0.99], ["S", 0.8263, 0.3446, 0.1267], ["W", 0.3252, 0.0107, 0.0585], ["S", 0.9926, 0.6751, 0.9892], ["S", 0.9891, 0.6761, 0.1243], ["W", 0.1596, 0.1762, 0.0581], ["S", 0.8247, 0.8439, 0.9894], ["S", 0.8261, 0.8436, 0.1228], ["W", 0.3262, 0.51, 0.0588], ["S", 0.9935, 0.1775, 0.9901], ["S", 0.9939, 0.1771, 0.1264], ["W", 0.4934, 0.843, 0.0595], ["S", 0.16, 0.5096, 0.9905], ["S", 0.159, 0.5097, 0.127], ["W", 0.4929, 0.3427, 0.0577], ["S", 0.1609, 0.0111, 0.9893], ["S", 0.1568, 0.0082, 0.1256], ["W", 0.6573, 0.6749, 0.0574], ["S", 0.3262, 0.3439, 0.99], ["S", 0.3266, 0.3424, 0.1261], ["W", 0.8266, 0.0125, 0.058], ["S", 0.4915, 0.677, 0.9908], ["S", 0.4931, 0.6759, 0.127], ["W", 0.6599, 0.1769, 0.059], ["S", 0.324, 0.8417, 0.9926], ["S", 0.3241, 0.8426, 0.1261], ["W", 0.824, 0.5082, 0.0572], ["S", 0.4933, 0.1746, 0.99], ["S", 0.492, 0.1767, 0.1265], ["W", 0.9933, 0.8436, 0.0562], ["S", 0.658, 0.5092, 0.989], ["S", 0.6588, 0.5098, 0.1257], ["W", 0.9926, 0.3433, 0.0586], ["S", 0.6591, 0.0104, 0.9913], ["S", 0.6598, 0.0106, 0.1272], ["Zr", 0.4512, 0.8572, 0.4445], ["Zr", 0.6258, 0.6727, 0.42], ["O", 0.5148, 0.5946, 0.6075], ["Al", 0.5549, 0.9729, 0.7191], ["O", 0.1995, 0.4785, 0.7184], ["O", 0.7762, 0.6044, 0.4249], ["O", 0.2519, 0.8086, 0.679], ["Zr", 0.9843, 0.4154, 0.7046], ["O", 0.1973, 0.1512, 0.7689], ["Al", 0.753, 0.8349, 0.2955], ["O", 0.384, 0.1127, 0.8548], ["Al", 0.1516, 0.843, 0.508], ["Zr", 0.4013, 0.6078, 0.5359], ["Al", 0.6233, 0.4831, 0.3252], ["O", 0.4973, 0.875, 0.8874], ["Al", 0.4024, 0.0867, 0.4876], ["O", 0.0389, 0.9098, 0.4424], ["O", 0.4877, 0.2649, 0.75], ["O", 0.2931, 0.728, 0.807], ["O", 0.6409, 0.9809, 0.7954], ["O", 0.7978, 0.5221, 0.3013], ["O", 0.6523, 0.1943, 0.2704], ["O", 0.2347, 0.0359, 0.5298], ["Al", 0.0995, 0.3088, 0.5524], ["Al", 0.7354, 0.9209, 0.5238], ["O", 0.6583, 0.4867, 0.8258], ["O", 0.6295, 0.856, 0.3955], ["O", 0.0399, 0.6145, 0.744], ["O", 0.1715, 0.9091, 0.7745], ["O", 0.6085, 0.3083, 0.3588], ["O", 0.1769, 0.4293, 0.3947], ["Al", 0.6577, 0.3478, 0.7817], ["O", 0.5716, 0.3533, 0.6239], ["O", 0.842, 0.7207, 0.7565], ["O", 0.851, 0.7885, 0.2458], ["Zr", 0.6541, 0.2159, 0.599], ["O", 0.9875, 0.8455, 0.5401], ["O", 0.2396, 0.4006, 0.2535], ["Zr", 0.0141, 0.9405, 0.7457], ["Al", 0.9215, 0.694, 0.2836], ["O", 0.4957, 0.3741, 0.2745], ["O", 0.977, 0.4007, 0.2853], ["O", 0.7352, 0.0186, 0.6967], ["O", 0.0196, 0.6728, 0.4795], ["Al", 0.328, 0.0933, 0.7815], ["Zr", 0.4068, 0.5943, 0.683], ["O", 0.4698, 0.7866, 0.7164], ["Al", 0.1787, 0.6774, 0.6234], ["O", 0.8912, 0.971, 0.3414], ["Zr", 0.8064, 0.3349, 0.3329], ["O", 0.6808, 0.7603, 0.8474], ["O", 0.8218, 0.2666, 0.6496], ["O", 0.2529, 0.2427, 0.3449], ["O", 0.0066, 0.0731, 0.6835], ["O", 0.2915, 0.6117, 0.6087], ["O", 0.5236, 0.0582, 0.658], ["Zr", 0.1091, 0.0308, 0.3687], ["O", 0.4172, 0.8629, 0.3571], ["O", 0.1403, 0.1609, 0.4432], ["O", 0.7988, 0.1683, 0.3768], ["O", 0.4037, 0.5702, 0.8642], ["O", 0.7072, 0.3213, 0.5194], ["O", 0.2932, 0.1211, 0.6634], ["O", 0.4288, 0.5948, 0.4458], ["O", 0.0337, 0.8246, 0.3329], ["O", 0.4696, 0.0826, 0.5572], ["Zr", 0.3115, 0.3577, 0.4283], ["Zr", 0.4762, 0.742, 0.8126], ["O", 0.782, 0.427, 0.7259], ["O", 0.5157, 0.46, 0.3907], ["O", 0.4291, 0.2453, 0.4573], ["Al", 0.8169, 0.0684, 0.7667], ["O", 0.8485, 0.3991, 0.421], ["Zr", 0.6404, 0.3964, 0.4502], ["Zr", 0.2152, 0.8081, 0.3241], ["Al", 0.2068, 0.7715, 0.7555], ["O", 0.6936, 0.248, 0.8289], ["Zr", 0.4487, 0.1596, 0.2975], ["O", 0.5353, 0.6117, 0.7535], ["Al", 0.083, 0.0412, 0.505], ["O", 0.0244, 0.125, 0.554], ["O", 0.897, 0.9824, 0.7978], ["O", 0.2669, 0.6632, 0.4872], ["O", 0.5474, 0.8219, 0.5169], ["Zr", 0.1584, 0.2661, 0.7123], ["Zr", 0.082, 0.537, 0.4497], ["O", 0.7921, 0.9004, 0.5946], ["O", 0.3033, 0.6844, 0.2774], ["O", 0.0755, 0.7126, 0.2485], ["O", 0.0677, 0.3112, 0.6303], ["Al", 0.6831, 0.647, 0.7943], ["Zr", 0.7909, 0.212, 0.4718], ["Zr", 0.8748, 0.108, 0.6289], ["O", 0.1222, 0.6285, 0.3679], ["Zr", 0.3228, 0.9843, 0.6212], ["O", 0.4393, 0.01, 0.7655], ["Al", 0.8994, 0.7433, 0.471], ["O", 0.4031, 0.9507, 0.2574], ["O", 0.6359, 0.8789, 0.2668], ["Zr", 0.8891, 0.624, 0.6906], ["Zr", 0.5306, 0.0639, 0.8472], ["Zr", 0.1729, 0.4869, 0.3102], ["O", 0.3583, 0.3836, 0.6816], ["O", 0.9589, 0.2458, 0.752], ["O", 0.2091, 0.803, 0.5719], ["O", 0.67, 0.6695, 0.3293], ["O", 0.9964, 0.8354, 0.6644], ["O", 0.5873, 0.5044, 0.5109], ["O", 0.746, 0.102, 0.5571], ["O", 0.0027, 0.5543, 0.6364], ["Al", 0.8893, 0.8149, 0.603], ["Al", 0.7928, 0.0107, 0.3909], ["Al", 0.6132, 0.5134, 0.5861], ["O", 0.2997, 0.9096, 0.4584], ["O", 0.7639, 0.7893, 0.4854], ["O", 0.2966, 0.1402, 0.2457], ["Al", 0.3101, 0.2986, 0.2702], ["O", 0.2673, 0.3955, 0.5195], ["Al", 0.4414, 0.2841, 0.6791], ["O", 0.781, 0.6301, 0.6146], ["O", 0.5676, 0.0742, 0.4553], ["O", 0.9993, 0.3575, 0.5053], ["O", 0.2894, 0.0181, 0.3513], ["Al", 0.4707, 0.8359, 0.2875], ["O", 0.8305, 0.0455, 0.4654], ["H", 0.8562, 0.8088, 0.2042], ["H", 0.6698, 0.14, 0.2421], ["H", 0.079, 0.6443, 0.2235], ["H", 0.3711, 0.9351, 0.2172], ["H", 0.5831, 0.4494, 0.8542], ["H", 0.3036, 0.5134, 0.8681], ["H", 0.7642, 0.854, 0.8419], ["H", 0.4123, 0.8228, 0.9098]]}, "structure_after_r2scan": {"lattice_angstrom": [[10.97, 0.0, 0.0], [-5.485, 9.5, 0.0], [0.0, 0.0, 22.968]], "sites_fractional": [["W", 0.1448, 0.7163, 0.0565], ["S", 0.8125, 0.3838, 0.988], ["S", 0.8126, 0.385, 0.1252], ["W", 0.3124, 0.052, 0.0566], ["S", 0.979, 0.7167, 0.9874], ["S", 0.9776, 0.7176, 0.1234], ["W", 0.1456, 0.2169, 0.0565], ["S", 0.8111, 0.884, 0.9877], ["S", 0.8134, 0.8861, 0.1237], ["W", 0.3125, 0.5501, 0.0578], ["S", 0.9798, 0.2184, 0.988], ["S", 0.9791, 0.2173, 0.125], ["W", 0.4794, 0.8833, 0.057], ["S", 0.1468, 0.5504, 0.9886], ["S", 0.1447, 0.5502, 0.1256], ["W", 0.4795, 0.3842, 0.0567], ["S", 0.1469, 0.0519, 0.9873], ["S", 0.1445, 0.0498, 0.1246], ["W", 0.6455, 0.7169, 0.0569], ["S", 0.3125, 0.3845, 0.9886], ["S", 0.3128, 0.3824, 0.1251], ["W", 0.813, 0.0521, 0.056], ["S", 0.4784, 0.7149, 0.9897], ["S", 0.4796, 0.7172, 0.1261], ["W", 0.646, 0.2185, 0.0569], ["S", 0.3119, 0.884, 0.9892], ["S", 0.3116, 0.8842, 0.1243], ["W", 0.8116, 0.5502, 0.056], ["S", 0.4797, 0.2183, 0.9884], ["S", 0.4794, 0.2176, 0.1253], ["W", 0.9794, 0.8848, 0.0552], ["S", 0.645, 0.5508, 0.9879], ["S", 0.646, 0.5505, 0.1252], ["W", 0.9789, 0.384, 0.0568], ["S", 0.6449, 0.0518, 0.9884], ["S", 0.6466, 0.0515, 0.1249], ["Zr", 0.4542, 0.8457, 0.4446], ["Zr", 0.6296, 0.6617, 0.42], ["O", 0.5182, 0.5825, 0.6078], ["Al", 0.5572, 0.9621, 0.7193], ["O", 0.204, 0.4664, 0.7187], ["O", 0.7795, 0.593, 0.425], ["O", 0.2546, 0.7988, 0.6796], ["Zr", 0.9903, 0.4049, 0.7043], ["O", 0.2029, 0.1388, 0.7694], ["Al", 0.756, 0.8248, 0.2944], ["O", 0.3943, 0.1037, 0.856], ["Al", 0.1548, 0.8315, 0.5082], ["Zr", 0.4055, 0.5979, 0.5367], ["Al", 0.627, 0.472, 0.3255], ["O", 0.4851, 0.8599, 0.8869], ["Al", 0.4061, 0.0753, 0.4878], ["O", 0.0412, 0.8981, 0.4422], ["O", 0.4907, 0.2496, 0.7501], ["O", 0.2925, 0.7069, 0.8073], ["O", 0.6466, 0.9687, 0.7966], ["O", 0.8006, 0.5099, 0.3015], ["O", 0.653, 0.1804, 0.2721], ["O", 0.238, 0.0247, 0.5298], ["Al", 0.1044, 0.2978, 0.5529], ["Al", 0.7384, 0.9099, 0.5246], ["O", 0.6556, 0.4739, 0.8251], ["O", 0.6327, 0.8447, 0.3961], ["O", 0.0442, 0.6012, 0.7439], ["O", 0.1765, 0.8962, 0.7764], ["O", 0.6118, 0.2979, 0.3598], ["O", 0.1802, 0.4183, 0.3958], ["Al", 0.6613, 0.3377, 0.7815], ["O", 0.5748, 0.342, 0.6245], ["O", 0.8495, 0.7092, 0.758], ["O", 0.8519, 0.7755, 0.2437], ["Zr", 0.6572, 0.2043, 0.5998], ["O", 0.9913, 0.8353, 0.5404], ["O", 0.2403, 0.3872, 0.2553], ["Zr", 0.0195, 0.9285, 0.7468], ["Al", 0.9231, 0.682, 0.284], ["O", 0.4981, 0.3619, 0.2755], ["O", 0.9792, 0.3883, 0.2868], ["O", 0.7375, 0.0093, 0.6971], ["O", 0.0223, 0.6614, 0.48], ["Al", 0.3328, 0.0803, 0.7833], ["Zr", 0.4107, 0.5831, 0.6834], ["O", 0.4712, 0.7757, 0.7171], ["Al", 0.1836, 0.6684, 0.624], ["O", 0.8939, 0.9605, 0.3409], ["Zr", 0.8081, 0.3222, 0.3336], ["O", 0.6862, 0.7514, 0.8487], ["O", 0.8274, 0.256, 0.6491], ["O", 0.259, 0.2333, 0.3465], ["O", 0.0086, 0.061, 0.6849], ["O", 0.2966, 0.603, 0.6095], ["O", 0.525, 0.0491, 0.6591], ["Zr", 0.112, 0.0207, 0.3692], ["O", 0.4196, 0.8524, 0.3575], ["O", 0.144, 0.1498, 0.4437], ["O", 0.8027, 0.157, 0.3779], ["O", 0.4149, 0.5552, 0.8615], ["O", 0.711, 0.3087, 0.5201], ["O", 0.2941, 0.112, 0.6625], ["O", 0.4334, 0.5829, 0.4469], ["O", 0.0366, 0.8151, 0.3322], ["O", 0.4733, 0.0716, 0.5577], ["Zr", 0.3161, 0.3473, 0.4293], ["Zr", 0.48, 0.7313, 0.8123], ["O", 0.7828, 0.4161, 0.7247], ["O", 0.52, 0.4507, 0.3905], ["O", 0.4335, 0.2345, 0.4575], ["Al", 0.8217, 0.0573, 0.7667], ["O", 0.8522, 0.3873, 0.422], ["Zr", 0.6448, 0.3854, 0.4514], ["Zr", 0.2166, 0.7966, 0.3248], ["Al", 0.2114, 0.7586, 0.7562], ["O", 0.7031, 0.2399, 0.8273], ["Zr", 0.4506, 0.1485, 0.2999], ["O", 0.5463, 0.6082, 0.7521], ["Al", 0.0857, 0.0297, 0.5052], ["O", 0.0284, 0.1139, 0.5545], ["O", 0.9021, 0.9716, 0.7976], ["O", 0.2708, 0.652, 0.4873], ["O", 0.5506, 0.8112, 0.5174], ["Zr", 0.163, 0.254, 0.7128], ["Zr", 0.0848, 0.5252, 0.4504], ["O", 0.7966, 0.8894, 0.5952], ["O", 0.3054, 0.6729, 0.2783], ["O", 0.0766, 0.6993, 0.2489], ["O", 0.0733, 0.3005, 0.6308], ["Al", 0.6896, 0.6391, 0.7952], ["Zr", 0.7951, 0.2001, 0.4724], ["Zr", 0.8793, 0.097, 0.6297], ["O", 0.1239, 0.6174, 0.3687], ["Zr", 0.3242, 0.9746, 0.6211], ["O", 0.4436, 0.996, 0.7676], ["Al", 0.9022, 0.7319, 0.4714], ["O", 0.4036, 0.9398, 0.2584], ["O", 0.6384, 0.8702, 0.2673], ["Zr", 0.8938, 0.6122, 0.6911], ["Zr", 0.5416, 0.0566, 0.8482], ["Zr", 0.1751, 0.4755, 0.3113], ["O", 0.3648, 0.3741, 0.6843], ["O", 0.9638, 0.2347, 0.7519], ["O", 0.2123, 0.7925, 0.5723], ["O", 0.6771, 0.66, 0.3286], ["O", 0.0007, 0.8249, 0.665], ["O", 0.5917, 0.4922, 0.5117], ["O", 0.7484, 0.0883, 0.5577], ["O", 0.0078, 0.5438, 0.6362], ["Al", 0.8937, 0.8038, 0.6036], ["Al", 0.7959, 0.9991, 0.3912], ["Al", 0.6172, 0.5021, 0.5869], ["O", 0.3027, 0.8979, 0.4587], ["O", 0.7661, 0.7772, 0.4857], ["O", 0.2965, 0.1269, 0.2481], ["Al", 0.313, 0.2873, 0.2717], ["O", 0.2723, 0.3845, 0.5207], ["Al", 0.4448, 0.2721, 0.6798], ["O", 0.7854, 0.6191, 0.6147], ["O", 0.5705, 0.0626, 0.4557], ["O", 0.0034, 0.3452, 0.5058], ["O", 0.2913, 0.0061, 0.3531], ["Al", 0.4722, 0.8252, 0.2876], ["O", 0.8338, 0.0331, 0.4658], ["H", 0.9061, 0.8352, 0.2117], ["H", 0.6679, 0.1197, 0.2462], ["H", 0.084, 0.6323, 0.2242], ["H", 0.3699, 0.9285, 0.2184], ["H", 0.572, 0.4365, 0.8493], ["H", 0.3153, 0.4895, 0.8622], ["H", 0.7694, 0.8449, 0.8431], ["H", 0.3877, 0.8103, 0.8992]]}, "definitions": "The barrier for holes is the channel's valence edge less the insulator's, and that for electrons is the insulator's conduction edge less the channel's. By our own rule, the glass's valence edge passes over one filled level for every 20 anions, which in oxides usually puts it 0.2 to 0.7 eV under the highest, and with nitrogen can put it further. Its conduction edge passes over up to as many empty levels that are spread over fewer than ten atoms.", "run_times": ["r²SCAN and HSE06 on the channel in our DFT code, 2 runs (3 to 12 atoms): 22 to 28 s each on 16 vCPUs (AMD EPYC, Intel Xeon).", "melt, quench and vibrations of the glass with PET-MAD, 6 runs (110 atoms): 1,083 to 4,447 s each on 4 vCPUs (AMD EPYC, Intel Xeon).", "r²SCAN relaxation of the glass in our DFT code, 6 runs (110 atoms): 102 to 348 s each on 16 vCPUs (AMD EPYC, Intel Xeon).", "levels of the glass in our DFT code, once with HSE06 and twice with dielectric-dependent PBE0, 6 runs (110 atoms): 188 to 1,112 s each on 16 vCPUs (AMD EPYC, Intel Xeon).", "melt and quench of the film with PET-MAD, 16 runs (133 atoms): 1,001 to 3,455 s each on 4 vCPUs (AMD EPYC, Intel Xeon).", "relaxation of the sheet on the film with PET-MAD and D3, 16 runs (169 atoms): 273 to 948 s each on 4 vCPUs (AMD EPYC, Intel Xeon).", "r²SCAN+rVV10 relaxation of the stack in our DFT code, 16 runs (169 atoms): 58 to 124 s each on 16 vCPUs (AMD EPYC)."]}